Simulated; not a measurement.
{"formula": "HfMoCr", "space_group": "Imma", "property": "magnetocrystalline anisotropy and orbital moments", "method": {"name": "r²SCAN with spin–orbit coupling, in the projected form, by second variation, summed by tetrahedra, without the spins' canting", "program": "dft", "known_error": "On 20 ferromagnetic metals in our tests, given their measured structures and orders, it had the measured easy direction for 16 and the anisotropy constant within a factor of two for 10, but another order can reverse its sign. r²SCAN has no unique form for spins that can tilt. On 60 random magnets with small cells, in the DFT code but with smearing, older PAW data and coarser k-meshes, the spin–orbit part in its multicollinear form, which we trust less, differed from the projected form's by a median of 21%, and had the other sign for 6."}, "notes": ["With so heavy an element, second variation can be a third off a self-consistent result.", "The anisotropy is for 0 K, and includes the dipolar energy. We haven't tested the orbital moments against measurements.", "The remaining notes are on the crystal's structure and ground state.", "r²SCAN puts the magnetic metals Cr, Fe and Co too low in energy beside many of their compounds, so one that has been made can seem unstable, most of all where that element is among its competing phases.", "r²SCAN can give a metal moments that are too large, or that the real one lacks, and can choose the wrong order."], "structure": {"cell": {"a": 5.165, "b": 5.176, "c": 7.488}, "sites": [["Hf", "4e", 0, 0.25, 0.6247], ["Mo", "4a", 0, 0, 0], ["Cr", "4c", 0.25, 0.25, 0.25]], "relaxed_in": "r²SCAN", "starting_structure": "a calculated one from the Alexandria database"}, "values": {"anisotropy_constant_MJ_per_m3": 0.47, "anisotropy_energy_meV_per_magnetic_atom": 0.15, "easy_axis": "c", "hard_axis": "a", "direction_is_clear_of_the_k_point_error": true, "orbital_moments_μB": {"spins along c": {"Cr": -0.05}, "spins along b": {"Cr": -0.04}}}, "ground_state": {"method": "r²SCAN", "program": "dft", "energy_above_hull_meV_per_atom": 53, "magnetic_order": "antiferromagnetic"}, "notes_on_the_results": {"notes": ["In the calculated order, spins are opposed in all of the Cr–Cr pairs at 2.58 Å. The real crystal's pattern can be another.", "Spin–orbit coupling is added to the collinear state by second variation. In r²SCAN the spin moments within atomic spheres are Cr ±1.92 μB.", "The easiest direction is c. Spins along b cost 0.147 meV per magnetic atom more, and along a, the hardest, 0.555. The barrier between the first two is K = 0.47 MJ/m³, to within about 0.05 from the k-points and how they are summed.", "In meV per magnetic atom, the energy along b less that along c is made of +0.152 from spin–orbit coupling in second variation with smearing, −0.005 from removing the smearing and +0.000 from the dipolar fields between the atoms (without a sample's shape). Half the change in each element's spin–orbit energy is Hf +0.277, Mo −0.090, Cr −0.017. That splits what two elements cause together equally between them, and would add up to the first part if second order were exact.", "Orbital moments are means over a site's atoms, projected on orthogonalised (Löwdin) atomic orbitals, in second variation, and positive where parallel to the atom's spin.", "The dipolar part is summed over the spin density of the run without spin–orbit coupling. It leaves out each atom's field on itself, taking an atom to be all the points that lie nearest to it. With touching spheres as the atoms, it would be −0.001 meV per magnetic atom, in place of +0.000.", "In its projected form, r²SCAN sees the spin density only along the direction that is being tested, so a tilt of the spins away from that direction has no exchange field. Symmetry lets the spins cant when they lie along some of these directions. The projected form leaves out the energy of that canting, which can exceed the whole anisotropy, and reverse its sign.", "The finest k-mesh has 1,960 points. The directions' energies are summed on it by tetrahedra, which have no smearing but converge more slowly with the k-mesh. The density, the spin and orbital moments and the elements' shares have a Gaussian smearing of 0.1 eV. The PAW data and the cutoff, of 528 eV, are the defaults of the DFT code."]}, "run_times": {"this_property": ["r²SCAN single point (12 atoms, 245 k-points, spin-polarised): 88 s on 8 vCPUs (Intel Xeon).", "NumPy and SciPy, dipolar sum over the spin density: 10 s on 8 vCPUs (Intel Xeon).", "r²SCAN single point with force-theorem magnetic anisotropy, continued from the converged state (12 atoms, 245 k-points, 1,960-point k-mesh for the non-self-consistent bands, spin-polarised): 18 min on 8 vCPUs (Intel Xeon).", "Together these used 2.6 vCPU-hours."]}}